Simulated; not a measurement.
{"fragment": "MoBr4", "formula": "MoBr4", "face": "tetragonal MoSi₂(112)", "about": "Part of a network of reactions for the thermal atomic layer deposition of MoSi2 on itself. The slab was cut from the crystal at rev-vdW-DF2's lattice (a = 3.215, c = 7.867 Å), and is 8.3 Å thick, with its lowest 57% of atoms held and Si outermost. In rev-vdW-DF2 it had the lowest surface energy of 19 endings of 9 low-index faces that aren't polar, each in its smallest cell, at chemical potentials midway between those of the film's equilibria with its two neighbouring solids. In rev-vdW-DF2's tests of this slab with Cl, CO and an adatom, a finer k-mesh than the energies' moved an energy of adsorption by up to 0.02 eV (1.8%), a wider cell (where the site was the same) by 0.03 eV (2.3%), and more held layers by 0.09 eV (7.4%), where the percentages are of those energies' mean size. Its outer atoms shift off their symmetric places, in patterns that lie within 0.02 eV a cell of one another. The film is taken to be this form of the crystal, though it may grow in another, or be amorphous.", "method": "Plane-wave PAW DFT. rev-vdW-DF2 made the structures and vibrations, from starts that learned potentials proposed, and r²SCAN+rVV10, optB88-vdW and RPBE are single points on those structures. optB88-vdW is close kin to rev-vdW-DF2, so their agreement shows little, and RPBE has no dispersion, so it binds large fragments too weakly. A star marks what is adsorbed. Each fragment is alone in its cell on a clean face, where a film that grows is crowded and rough. Energies are electronic, with no zero-point energy unless they say so. The slab is Mo24Si60, with its lowest 48 atoms held, in a cell of 1.24 nm² by 25 Å, with a dipole correction. Its k-mesh is 2×2 shifted for structures and 3×3 for energies, which are extrapolated from a Gaussian smearing of 0.2 eV. Each energy had a search for lower electronic states. rev-vdW-DF2's also tested for a magnet, and the other methods have spin only where it found one. Free molecules and solids were relaxed in rev-vdW-DF2 too, in cells and meshes of their own, and each method has one cutoff for them and the slab. Atoms count as bonded within 1.22 times the sum of their covalent radii plus 0.1 Å, and hollows of different stacking aren't told apart. Wavenumbers are with the slab held still, so by the reduced mass the stretch of a bond to one of its atoms is too low, by up to about half where that atom is much the lighter.", "search": "The learned potential PET-MAD relaxed 112 starts, which were made by bringing the free molecule down onto the face, and as that could put its centre on the slab, 72 more that were docked. It then tried 96 changes to the lowest. Another learned potential relaxed 144 more starts. DFT relaxed 5 of the proposed structures.", "known_errors": ["Against 9 binding energies of H, O and small molecules on Ru, Rh and Ir, derived from measurements, the mean absolute error was 0.33 eV (29% of the mean size) in rev-vdW-DF2, 0.49 (43%) in r²SCAN+rVV10, 0.33 (29%) in optB88-vdW and 0.29 (25%) in RPBE. In rev-vdW-DF2, all of them were too strong. RPBE's error is mostly that of NH₃ and two alkanes, which it binds too weakly or not at all. In rev-vdW-DF2, 7 differences between them of over 0.2 eV (0.61 on average) were 25% off, and 100% had the right sign. So rev-vdW-DF2 missed our pass mark (0.2 eV and 25%, with differences under 50% off and 85% right in sign). Trends between faces are barely tested. No measured case had a halogen, a precursor or a large ligand, or was on Mo or a compound.", "In all 26 whole reactions that were checked against tabulated enthalpies (of metal halides, carbonyls and RuO₄), all four methods put the way from the gaseous precursor to the film too far uphill, by a mean 1.6 to 1.9 eV a molecule (47% to 57% of the mean size). Their spread doesn't show this error, and how it's shared among the steps is unknown.", "A random 75 early fragments were searched again, about three times as hard and from another seed. In rev-vdW-DF2 that found a state over 0.1 eV lower (3% of a mean formation energy) in 6 of them, by at most 0.8 eV. The larger ones among them had had about 50 to 65 starts on PET-MAD, where later ones have 112."], "first_starts_that_became_something_else_on_PET-MAD": {"MoBr3* + Br*": 12, "MoBr2* + 2 Br*": 12}, "adsorption_energy_eV": {"reaction": "MoBr4(g) → MoBr4*", "unpaired_electrons_in_the_gas": 2, "rev-vdW-DF2": -2.99, "r²SCAN+rVV10": -3.01, "optB88-vdW": -2.96, "RPBE": -1.37, "range": "1.64 eV, 64% of their mean size (0.05 eV without RPBE)", "signs": "agree"}, "formation_energy_eV": {"reaction": "Mo(solid) + 4 HBr(g) → MoBr4* + 2 H2(g)", "rev-vdW-DF2": -3.81, "r²SCAN+rVV10": -4.24, "optB88-vdW": -4.13, "RPBE": -2.41, "range": "1.83 eV, 50% of their mean size (0.43 eV without RPBE)", "signs": "agree"}, "desorption": {"about": "Whole, by detailed balance with an ideal gas, assuming that every collision sticks with no barrier, on 15 sites a nm². It may react sooner. The adsorbate's atoms vibrate harmonically on a rigid slab, with imaginary modes and those under 50 cm⁻¹ raised to that, which understates the entropy of what is loosely bound.", "°C": [200, 300, 400], "rev-vdW-DF2_zero_point_change_on_adsorbing_eV": 0.01, "free_energy_of_adsorption_at_10_Pa_eV": {"rev-vdW-DF2": [-1.56, -1.28, -1.0], "r²SCAN+rVV10": [-1.59, -1.3, -1.02], "optB88-vdW": [-1.54, -1.26, -0.98], "RPBE": [0.06, 0.34, 0.62]}, "log10_rate_constant_per_s": {"rev-vdW-DF2": [-13.0, -7.7, -4.0], "r²SCAN+rVV10": [-13.3, -7.9, -4.1], "optB88-vdW": [-12.8, -7.5, -3.8], "RPBE": [4.2, 6.6, 8.2], "range": [17.5, 14.5, 12.3], "range_without_RPBE": [0.5, 0.4, 0.3]}}, "in_rev-vdW-DF2": {"bonded": "Mo to 1 Mo and 2 Si; Br to 1 Si (×4)", "bonds_to_the_slab_Å": {"Mo1–Si(s)": [2.45, 2.57], "Mo1–Mo(s)": [3.13], "Br2–Si(s)": [2.42], "Br3–Si(s)": [2.89], "Br4–Si(s)": [2.64], "Br5–Si(s)": [2.57]}, "own_bonds_Å": {"Mo1–Br2": 2.73, "Mo1–Br3": 2.54, "Mo1–Br4": 2.57, "Mo1–Br5": 2.71}, "bader_charge_e": -1.05, "bader_charges_e": {"Mo1": 0.85, "Br2": -0.53, "Br3": -0.43, "Br4": -0.45, "Br5": -0.49}, "work_function_eV": {"clean": 4.58, "with_it": 4.91}, "d_band_centre_of_the_bonded_atoms_when_clean_eV": -0.28, "moment_of_the_cell_μB": 1.07, "largest_move_of_a_slab_atom_Å": 0.35, "wavenumbers_cm-1": "28 40 43 55 73 80 90 95 102 120 123 139 193 209 236", "poses_and_their_eV_above_it_on_the_structures_mesh": [["Mo to 1 Mo and 2 Si; Br to 1 Si (×4)", 0.0], ["Mo to 1 Mo and 2 Si; Br to 1 Si (×3)", 0.03], ["Mo to 1 Mo and 2 Si; Br to 1 Si (×2)", 0.07], ["Mo to 1 Mo and 2 Si; Br to 1 Si (×2)", 0.08]], "structure_Å": "Mo1 0.00 0.00 1.67; Br2 -0.37 -2.62 2.34; Br3 -0.10 2.42 2.44; Br4 2.36 -0.29 2.65; Br5 -2.65 0.00 2.23; Mo(s) 0.33 -1.29 -1.16; Si(s) -0.60 1.07 -0.45; Si(s) 2.01 0.30 0.10; Si(s) -0.95 -3.06 0.03; Si(s) -1.21 3.54 0.01; Si(s) -3.99 0.10 0.04"}, "run_times": ["a search for a fragment's poses with the learned potential PET-MAD (89 atoms): 1,270 s on 16 vCPUs (AMD EPYC).", "relaxations with a learned potential, and not DFT (89 atoms): 32 s on one shared H100.", "rev-vdW-DF2 relaxation of a slab, 6 runs (84 to 89 atoms): 23 to 262 s each on 16 vCPUs (AMD EPYC).", "rev-vdW-DF2 single point on a slab, with a search for lower electronic states, 4 runs (84 to 89 atoms): 16 to 273 s each on 16 vCPUs (AMD EPYC).", "r²SCAN+rVV10 single point on a slab, with a search for lower electronic states, 2 runs (84 to 89 atoms): 92 to 308 s each on 16 vCPUs (AMD EPYC).", "optB88-vdW single point on a slab, with a search for lower electronic states, 2 runs (84 to 89 atoms): 29 to 220 s each on 16 vCPUs (AMD EPYC).", "RPBE single point on a slab, with a search for lower electronic states, 2 runs (84 to 89 atoms): 41 to 146 s each on 16 vCPUs (AMD EPYC).", "rev-vdW-DF2 force constants of an adsorbate by finite differences in the DFT code (89 atoms): 790 s on 16 vCPUs (AMD EPYC)."]}